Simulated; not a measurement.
{"formula": "CoTaTe2", "space_group": "P2_1/c", "property": "magnetic moments under pressure", "method": {"name": "r²SCAN+rVV10, from cells of slightly less and more volume with the shape and atoms relaxed, at 0 K", "program": "dft", "known_error": "In our tests of r²SCAN on three strongly magnetic metals, the net moment's fall with pressure was within 12% of the measured one in two of them, but three times too small in YFe₂, and in 29 crystals whose d ln m/d ln V was 1 or more, another meta-GGA found no magnetic order in half, and typically differed by a factor of two in the rest."}, "notes": ["Its molecules, chains or layers are only weakly bound to one another, so the modulus, and any slope per GPa, is rough.", "The values leave out spin–orbit coupling.", "The remaining notes are on the crystal's structure and ground state.", "A real form can lie above another if it is made at high pressure or temperature. DFT can also misrank two forms, as r²SCAN puts rutile above anatase, and hcp Co above bcc.", "r²SCAN+rVV10 can give a metal moments that are too large, or that the real one lacks, and can choose the wrong order."], "caution": "The crystal's structure or ground state is in some doubt; see the notes after the results.", "values": {"log_moment_slope_with_log_volume": 1.42, "hydrostatic_bulk_modulus_GPa": 32.8}, "structure": {"cell": {"a": 8.257, "b": 6.297, "c": 7.77, "beta": 115.24}, "sites": [["Co", "4e", 0.1028, 0.1518, 0.0594], ["Ta", "4e", 0.0154, 0.525, 0.8114], ["Te", "4e", 0.2276, 0.7442, 0.6453], ["Te", "4e", 0.3103, 0.25, 0.9055]], "relaxed_in": "r²SCAN+rVV10", "starting_structure": "a measured one from the Crystallography Open Database"}, "ground_state": {"method": "r²SCAN+rVV10", "program": "dft", "energy_above_hull_meV_per_atom": 83, "magnetic_order": "antiferromagnetic"}, "notes_on_the_results": {"notes": ["With 2% less and more volume (steps of 0.02 in ln V), and the shape and atoms relaxed, in the same magnetic order, the pressure changes by +0.73 and −0.58 GPa, which is a bulk modulus of 32.8 GPa. Each 1% of volume changes a by 0.58%, b by 0.19% and c by 0.11%, and the angles too.", "The integral of the spin density's size, which is 0.36 μB per atom, changes by −3.07% when squeezed and by +2.63% when stretched, so d ln m/d ln V is 1.42.", "The remaining notes are on the crystal's structure and ground state.", "The crystal lies 83 meV per atom above another structure of this formula, one from Alexandria in space group P3m1.", "Against the structure on which the magnetic orders were first compared, the lowest one's relaxation strains the crystal by up to 1.5% and shifts atoms by up to 0.06 Å."]}, "run_times": {"this_property": ["r²SCAN+rVV10 relaxation in a fixed cell, 9 runs (16 atoms, 240 k-points, spin-polarised): from 1.9 min (3 steps) to 4.3 min (6 steps) on 16 vCPUs (AMD EPYC), summing to 26 min."]}}